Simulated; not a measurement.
{"formula": "MnCo3Al2", "space_group": "P4/mmm", "property": "shifts of the vibrations at Γ with pressure", "method": {"name": "harmonic modes at Γ, from force constants by displacements in r²SCAN, in cells with 2% less and more volume, with the shape and atoms relaxed, in the same magnetic order", "program": "The DFT code, with our own scripts for the modes and their slopes", "known_error": "In our only test on a metal, Sb, the slope was nearly twice the measured one, while in 14 insulators without moments, half of 62 measured slopes, all under 10 cm⁻¹ per GPa, were met within 0.4."}, "notes": ["A Grüneisen parameter is −d ln ν/d ln V, and a slope is that times the frequency over the bulk modulus, both at zero pressure and 0 K.", "In our tests, two codes' Grüneisen parameters differed by up to 0.15 for lines above 170 cm⁻¹, and mostly by up to 0.4 for those from 90 to 150, and none under 90 was compared. For a line near 90 cm⁻¹ that pressure softens fast, they were −5.9 and −4.4.", "In our tests on 20 non-magnetic metals in r²SCAN, 1.5 times the k-points along each axis changed the highest line's Grüneisen parameter by 3% or less in 18, and by 10 and 14% in the other two.", "The k-points can move a metal's low modes far: in our tests a denser mesh raised one by half in one metal, and made a large imaginary one real in another.", "The remaining notes are on the crystal's structure and ground state.", "r²SCAN puts the magnetic metals Cr, Fe and Co too low in energy beside many of their compounds, so one that has been made can seem unstable, most of all where that element is among its competing phases.", "r²SCAN can give a metal moments that are too large, or that the real one lacks, and can choose the wrong order."], "caution": "Some of these results are doubtful; see the notes after them.", "structure": {"cell": {"a": 2.855, "c": 8.466}, "sites": [["Mn", "1a", 0, 0, 0], ["Co", "1d", 0.5, 0.5, 0.5], ["Co", "2h", 0.5, 0.5, 0.168], ["Al", "2g", 0, 0, 0.3308]], "relaxed_in": "r²SCAN", "starting_structure": "a calculated one from the Alexandria database"}, "values": {"highest_mode_slope_cm-1_per_GPa": 3.6, "highest_mode_gruneisen_parameter": 1.69, "least_gruneisen_parameter_of_modes_from_50_cm-1": 1.35, "modes": [{"frequency_cm-1": 163, "symmetry": "Eu", "allowed_in": "infrared", "gruneisen_parameter": 1.5, "slope_cm-1_per_GPa": 1.3, "kinetic_energy_and_motion": "Co 68%, Mn 26%"}, {"frequency_cm-1": 177, "symmetry": "Eg", "allowed_in": "Raman", "gruneisen_parameter": 1.35, "slope_cm-1_per_GPa": 1.3, "kinetic_energy_and_motion": "Co 78%, Al 22%"}, {"frequency_cm-1": 215, "symmetry": "A1g", "allowed_in": "Raman", "gruneisen_parameter": 2.0, "slope_cm-1_per_GPa": 2.4, "kinetic_energy_and_motion": "Co 93%"}, {"frequency_cm-1": 216, "symmetry": "A2u", "allowed_in": "infrared", "gruneisen_parameter": 1.69, "slope_cm-1_per_GPa": 2.0, "kinetic_energy_and_motion": "Co 81%, Mn 15%"}, {"frequency_cm-1": 254, "symmetry": "Eu", "allowed_in": "infrared", "gruneisen_parameter": 1.6, "slope_cm-1_per_GPa": 2.2, "kinetic_energy_and_motion": "Mn 53%, Co 42%"}, {"frequency_cm-1": 303, "symmetry": "A2u", "allowed_in": "infrared", "gruneisen_parameter": 1.68, "slope_cm-1_per_GPa": 2.8, "kinetic_energy_and_motion": "Mn 54%, Co 40%"}, {"frequency_cm-1": 324, "symmetry": "Eg", "allowed_in": "Raman", "gruneisen_parameter": 1.42, "slope_cm-1_per_GPa": 2.5, "kinetic_energy_and_motion": "Al 78%, Co 22%"}, {"frequency_cm-1": 335, "symmetry": "Eu", "allowed_in": "infrared", "gruneisen_parameter": 1.63, "slope_cm-1_per_GPa": 3.0, "kinetic_energy_and_motion": "Al 70%, Co 29%"}, {"frequency_cm-1": 355, "symmetry": "A2u", "allowed_in": "infrared", "gruneisen_parameter": 1.74, "slope_cm-1_per_GPa": 3.4, "kinetic_energy_and_motion": "Al 72%, Co 17%"}, {"frequency_cm-1": 394, "symmetry": "A1g", "allowed_in": "Raman", "gruneisen_parameter": 1.69, "slope_cm-1_per_GPa": 3.6, "kinetic_energy_and_motion": "Al 93%"}], "bulk_modulus_GPa": 182, "percent_change_of_axes_for_1_percent_of_volume": {"a": 0.33, "c": 0.33}}, "ground_state": {"method": "r²SCAN", "program": "dft", "energy_above_hull_meV_per_atom": 28, "magnetic_order": "antiferromagnetic"}, "notes_on_the_results": {"notes": ["If it's really a metal, free electrons largely hide the infrared lines.", "A separate calculation of its harmonic spectrum, by frozen waves, found no imaginary mode at its own wavevectors.", "The remaining notes are on the crystal's structure and ground state.", "Another structure of this formula, one built by analogy with a form of ScCo₃Al₂, in space group P-3m1, lies 22 meV per atom below the crystal."]}, "run_times": {"this_property": ["r²SCAN relaxation in a fixed cell, 5 runs (12 atoms, 576 k-points, spin-polarised): from 22 s (1 step) to 57 s (3 steps) on 16 vCPUs (AMD EPYC), summing to 2.6 min.", "r²SCAN finite-difference Γ-point phonons with their ground state, 3 runs (12 atoms, 576 k-points, spin-polarised): 6.3 to 24 min each on 16 vCPUs, summing to 55 min.", "Together these used 15 vCPU-hours."]}}